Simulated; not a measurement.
{"formula": "SrIrIn2Ga2", "space_group": "Pmma", "property": "orbital make-up of the electronic states", "method": {"name": "r²SCAN, with Löwdin's projections of the states", "program": "our DFT code", "known_error": "In our tests on 61 crystals, our DFT code and VASP agreed within 0.05 eV on a centre and 1 point on a share nine times in ten, but another choice of orbitals often changes a share by 10 to 60% of itself, and typically moves a centre by 0.1 eV, or by 0.3 for an early metal's d and 0.7 for a metal's p."}, "notes": ["Our DFT code projects the states on free atoms' orbitals, made orthogonal by Löwdin's method, and our own script averages over energy, so counts and shares are approximate.", "A shell's centre is the mean energy of the middle 80% of its filled states, over all its element's atoms, and its marks are the means around their 10% and 90% points. Its count includes its share of the bonds, so a formally empty shell has one too.", "Energies are from the Fermi level, and states are counted down to −12 eV, or −17 for In 5s, In 5p, Ga 4s and Ga 4p. A shell may have gaps between its marks, so its centre is a mean and needn't be a level. Weight in a distant band can pull a mark far out, and the centre too.", "Densities of states are of both spins, and are converged to about 5%, except beside narrow peaks and in dips. Those at the Fermi level are averaged over about 0.1 eV, so beside a steep edge they take in its tail.", "The rest of the states lies in shells that aren't named, such as most elements' outer s, or in no orbital, as between the atoms. Most metals' empty p shells aren't projected on, so their neighbours' counts and shares take in part of that weight.", "The empty d shell of Sr is projected on for the shares, and not for the counts.", "The d shell of Sr is wide enough to take in part of the neighbours' states, so its weight at the Fermi level can be too high.", "These states are calculated without spin–orbit coupling, which would split In 5p and Ir 5d."], "structure": {"cell": {"a": 8.357, "b": 4.229, "c": 7.359}, "sites": [["Sr", "2e", 0.25, 0, 0.3843], ["Ir", "2e", 0.25, 0, 0.8411], ["In", "4j", 0.0599, 0.5, 0.703], ["Ga", "2a", 0, 0, 0], ["Ga", "2f", 0.25, 0.5, 0.0594]], "relaxed_in": "r²SCAN", "starting_structure": "a calculated one from the Open Quantum Materials Database"}, "values": {"filled_shells": {"Ir 5d": {"electrons_per_atom": 8.1, "centre_eV": -2.94, "lower_mark_eV": -5.0, "upper_mark_eV": -1.2}, "In 5s": {"electrons_per_atom": 1.2, "centre_eV": -5.52, "lower_mark_eV": -8.4, "upper_mark_eV": -2.3}, "In 5p": {"electrons_per_atom": 2.3, "centre_eV": -2.65, "lower_mark_eV": -7.1, "upper_mark_eV": -0.5}, "Ga 4s": {"electrons_per_atom": 1.1, "centre_eV": -6.43, "lower_mark_eV": -9.6, "upper_mark_eV": -2.4}, "Ga 4p": {"electrons_per_atom": 2.1, "centre_eV": -3.58, "lower_mark_eV": -8.0, "upper_mark_eV": -0.6}}, "states_at_the_fermi_level_per_eV_per_atom": 0.23, "mean_states_per_eV_per_atom_in_ranges_from_the_fermi_level": {"−1.5 to 0 eV": 0.49, "−0.3 to 0 eV": 0.32, "0 to 0.3 eV": 0.18, "0 to 1.5 eV": 0.23}, "shares_at_the_fermi_level_percent": {"In 5p": 33, "Ga 4p": 24, "Ir 5d": 17, "Sr 4d": 14, "Ga 4s": 5, "In 5s": 2, "the rest": 4}, "states_at_the_fermi_level_per_eV_per_atom_of_its_element": {"Sr 4d": 0.2, "Ir 5d": 0.23, "In 5s": 0.017, "In 5p": 0.23, "Ga 4s": 0.035, "Ga 4p": 0.17}}, "ground_state": {"method": "r²SCAN", "program": "our DFT code", "energy_above_hull_meV_per_atom": 8, "magnetic_order": "none"}, "notes_on_the_results": {"notes": ["Within 1.5 eV of the Fermi level the density of states, per eV and atom and averaged over about 0.1 eV, is highest (0.62) at −1.05 eV. Within 1.5 eV of the Fermi level it is lowest (0.10) at +0.80 eV."]}, "run_times": {"this_property": ["Our DFT code, r²SCAN single point with density of states, 2 runs (12 atoms, 225 k-points, 1,152-point k-mesh for the density of states): 38 to 39 s each on 16 vCPUs (AMD EPYC).", "Of these, the runs added for the analysis of the shells (methods run: r²SCAN) used 10 vCPU-minutes.", "Of these, the runs added for the analysis of the Fermi level (methods run: r²SCAN) used 10 vCPU-minutes.", "A calculation may also rest on runs that weren't added for it."]}}